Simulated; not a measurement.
{"material": "SrOs2P2", "space_group": "I4/mmm (139)", "method": "Plane-wave PAW DFT in our DFT code, on a perfect, fully ordered crystal, which may really be disordered, or stable only at another pressure or temperature. The main method, r²SCAN, relaxed it at 0 K within its space group, and searched its primitive cell for a lower electronic or magnetic state. Its Fermi surface is in r²SCAN, PBEsol, LAK (the meta-GGA of Lebeda, Aschebrock and Kümmel), HSE06 and r²SCAN with spin–orbit coupling, all from that structure and any moments, with no further search. Spin–orbit coupling is left out unless it's named. The interpolated bands were cut into sheets at a row of energies, for a thermal mean at 295 K, and Chambers's formula was summed over the electrons' semiclassical orbits on them, without magnetic breakdown. Except in any section on phonons, the scattering isn't calculated. Every state is assumed to have either the same mean free path λ or the same relaxation time, whose size then cancels from the weak-field Hall coefficient.", "definitions": "The Hall tensor R is that of E = (R B) × J, and is negative for electrons. Its mean is a third of its trace. The Hall density is 1/|eR|, from that mean, and counts the carriers only for a single round pocket. ρλ is the resistivity times an equal path, and its mean is that of the mean conductivity. The Hall mobility is the size of the mean R over the mean resistivity, so in an anisotropic metal it mixes directions. It's left out where the anisotropy is extreme, or puts it above the mobility for every choice of axes. The ballistic conductance is per area of the named plane. x lies along a, y in the plane of a and b, and z at right angles to both.", "tests": "Our tests, as shares of a Hall tensor's largest component (or of 0.5e-10 m³/C, if that is more), for assumed scattering: in the main method, finer meshes and sheets moved about 4,000 metals' tensors at 0 K by a median 0.3%, about one in 100 by over 10%, and the worst by 56%. Our own sum over the triangles stands in for the orbits where the usual sheets failed, where ρλ differs over tenfold between directions, or where the tensors at 0 and 295 K lie very far apart. In PBEsol, VASP with BoltzTraP2 repeated 131 cells of up to 8 atoms within a median 2.5% for equal paths and 5% for equal times, though a tenth were over about 20% off, and the worst 73%. The finer settings moved the mean transverse magnetoresistance at 100 T nm by a median 0.3% of itself and up to 20%, where it's over 0.001%. HSE06's k-mesh is twice as coarse as the others', and neither it nor the phonons' meshes were tested.", "lab_check": "Our Hall coefficients missed their lab check, which was fixed beforehand for equal paths. In 15 nonmagnetic compounds at room temperature, two of them silicides and none an aluminide, the main method's differed from the measured ones by a median 59%, with one sign wrong, and 5 of 14 elements' signs were wrong too. For equal times the compounds' differed by 57%, with no sign wrong. With the phonons' own scattering they differed by 39%, with no sign wrong, in the 14 that gave a value. Most of the measurements are of films or were read off figures, and three doubtful ones were left out. Other studies of three of our worst misses, which we looked for only afterwards, differ from those used by up to tenfold and lie nearer to ours, so these figures may overstate our errors up to twofold.", "series": ["Crystals in I4/mmm with 2 P, 1 Sr and 2 X in the primitive cell: Hall coefficients"], "with_the_phonons'_scattering": "Its phonons weren't calculated, so its stability is unchecked too.", "Hall_coefficient_at_295_K_for_assumed_scattering_1e-10_m3_C": {"r²SCAN": {"equal_mean_free_paths": {"field along a": 3.71, "field along c": -1.99, "mean": 1.81}, "equal_relaxation_times": {"field along a": 3.58, "field along c": -6.84, "mean": 0.11}}, "PBEsol": {"equal_mean_free_paths": {"field along a": 3.66, "field along c": -2.77, "mean": 1.51}, "equal_relaxation_times": {"field along a": 3.41, "field along c": -7.17, "mean": -0.116}}, "LAK": {"equal_mean_free_paths": {"field along a": 3.4, "field along c": -1.15, "mean": 1.88}, "equal_relaxation_times": {"field along a": 3.47, "field along c": -6.27, "mean": 0.226}}, "HSE06": {"equal_mean_free_paths": {"field along a": 4.95, "field along c": -5.7, "mean": 1.4}, "equal_relaxation_times": {"field along a": 4.28, "field along c": -10.0, "mean": -0.485}}, "r²SCAN with spin–orbit coupling": {"equal_mean_free_paths": {"field along a": 2.9, "field along c": -1.47, "mean": 1.44}, "equal_relaxation_times": {"field along a": 2.86, "field along c": -5.28, "mean": 0.15}}}, "its_mean_for_equal_paths": {"sign": "All 5 methods with a value have it positive, though they share that assumption.", "range_across_methods_1e-10_m3_C": 0.48, "as_percent_of_their_mean_size": 30.0, "equal_times_give_the_opposite_sign_in": ["PBEsol", "HSE06"]}, "from_that_mean": {"r²SCAN": {"sign": "as of holes", "Hall_density_1e22_per_cm3": 3.45, "Hall_density_per_atom": 0.645, "Hall_mobility_for_each_nm_of_path_cm2_V_s": 0.898}, "LAK": {"sign": "as of holes", "Hall_density_1e22_per_cm3": 3.31, "Hall_density_per_atom": 0.619, "Hall_mobility_for_each_nm_of_path_cm2_V_s": 0.939}, "r²SCAN with spin–orbit coupling": {"sign": "as of holes", "Hall_density_1e22_per_cm3": 4.32, "Hall_density_per_atom": 0.808, "Hall_mobility_for_each_nm_of_path_cm2_V_s": 0.745}}, "by_band_in_r²SCAN_for_equal_paths": {"about": "The bands near the Fermi level, upwards in energy, but for those with next to no part. Two that a screw axis sticks together on a face of the zone count as one.", "bands": [{"percent_of_the_conductivity": 0.4, "part_of_the_mean_Hall_coefficient_1e-10_m3_C": 0.251}, {"percent_of_the_conductivity": 12.1, "part_of_the_mean_Hall_coefficient_1e-10_m3_C": 1.31}, {"percent_of_the_conductivity": 39.4, "part_of_the_mean_Hall_coefficient_1e-10_m3_C": 2.76}, {"percent_of_the_conductivity": 28.1, "part_of_the_mean_Hall_coefficient_1e-10_m3_C": -1.34}, {"percent_of_the_conductivity": 20.0, "part_of_the_mean_Hall_coefficient_1e-10_m3_C": -1.17}]}, "magnetoresistance": {"about": "The rise of the resistivity in a field, in % and to no finer than 0.001, for equal paths. It depends only on the field times the path. A mean is over fields and currents along x, y and z. These values have no lab check.", "transverse_mean": {"r²SCAN": {"100 T nm": 0.39, "1000 T nm": 21.0}, "PBEsol": {"100 T nm": 0.37, "1000 T nm": 20.0}, "LAK": {"100 T nm": 0.39, "1000 T nm": 23.0}, "HSE06": {"100 T nm": 0.33, "1000 T nm": 16.0}, "r²SCAN with spin–orbit coupling": {"100 T nm": 0.35, "1000 T nm": 22.0}}, "longitudinal_mean": {"r²SCAN": {"100 T nm": 0.049, "1000 T nm": 1.9}, "PBEsol": {"100 T nm": 0.052, "1000 T nm": 1.9}, "LAK": {"100 T nm": 0.048, "1000 T nm": 1.9}, "HSE06": {"100 T nm": 0.041, "1000 T nm": 1.4}, "r²SCAN with spin–orbit coupling": {"100 T nm": 0.036, "1000 T nm": 1.6}}, "in_r²SCAN_at_100_T_nm": {"field along x": {"current along x": 0.053, "current along y": 0.14, "current along z": 0.46}, "field along y": {"current along x": 0.14, "current along y": 0.053, "current along z": 0.46}, "field along z": {"current along x": 0.57, "current along y": 0.57, "current along z": 0.04}}}, "Fermi_surface": {"r²SCAN": {"rho_lambda_1e-16_ohm_m2": {"along a": 18.2, "along c": 25.4, "mean": 20.1}, "mean_speed_1e5_m_s": 5.55, "ballistic_conductance_1e15_S_m2": {"(001)": 0.296, "(100)": 0.4, "(110)": 0.383, "(101)": 0.394, "(111)": 0.378}}, "PBEsol": {"rho_lambda_1e-16_ohm_m2": {"along a": 18.8, "along c": 23.8, "mean": 20.2}, "mean_speed_1e5_m_s": 5.23, "ballistic_conductance_1e15_S_m2": {"(001)": 0.31, "(100)": 0.392, "(110)": 0.372, "(101)": 0.389, "(111)": 0.369}}, "LAK": {"rho_lambda_1e-16_ohm_m2": {"along a": 17.4, "along c": 28.9, "mean": 20.1}, "mean_speed_1e5_m_s": 5.49, "ballistic_conductance_1e15_S_m2": {"(001)": 0.272, "(100)": 0.412, "(110)": 0.395, "(101)": 0.403, "(111)": 0.389}}, "HSE06": {"rho_lambda_1e-16_ohm_m2": {"along a": 21.6, "along c": 24.2, "mean": 22.4}, "mean_speed_1e5_m_s": 6.57, "ballistic_conductance_1e15_S_m2": {"(001)": 0.285, "(100)": 0.339, "(110)": 0.327, "(101)": 0.345, "(111)": 0.329}}, "r²SCAN with spin–orbit coupling": {"rho_lambda_1e-16_ohm_m2": {"along a": 16.6, "along c": 29.0, "mean": 19.4}, "mean_speed_1e5_m_s": 5.34, "ballistic_conductance_1e15_S_m2": {"(001)": 0.275, "(100)": 0.431, "(110)": 0.414, "(101)": 0.419, "(111)": 0.407}}}, "at_0_K": {"Hall_coefficient_1e-10_m3_C": {"r²SCAN": {"equal_mean_free_paths": {"field along a": 3.99, "field along c": -1.96, "mean": 2.01}, "equal_relaxation_times": {"field along a": 3.63, "field along c": -6.91, "mean": 0.116}}}, "largest_change_of_a_component_with_finer_meshes_and_sheets_in_r²SCAN": {"equal_mean_free_paths": {"1e-10_m3_C": 0.007, "percent_of_the_largest_component": 0.2}, "equal_relaxation_times": {"1e-10_m3_C": 0.004, "percent_of_the_largest_component": 0.1}}}, "copper_calculated_likewise": {"Hall_coefficient_at_295_K_1e-10_m3_C": {"with_the_phonons'_scattering": {"r²SCAN": -0.399, "PBEsol": -0.389, "RPBE": -0.477}, "equal_mean_free_paths": {"r²SCAN": -0.357, "PBEsol": -0.358, "LAK": -0.35, "HSE06": -0.375}, "equal_relaxation_times": {"r²SCAN": -0.452, "PBEsol": -0.453, "LAK": -0.444, "HSE06": -0.472}}, "transverse_magnetoresistance_at_100_T_nm_percent": {"r²SCAN": 0.027, "PBEsol": 0.027, "LAK": 0.027, "HSE06": 0.028}}, "structure_in_r²SCAN": {"conventional_cell": {"lengths_A": [4.0553, 4.0553, 11.3651], "angles_deg": [90.0, 90.0, 90.0]}, "primitive_vectors_A": [[-2.0277, 2.0277, 5.6825], [2.0277, -2.0277, 5.6825], [2.0277, 2.0277, -5.6825]], "fractional_sites": [["Sr", 0.0, 0.0, 0.0], ["Os", 0.75, 0.25, 0.5], ["Os", 0.25, 0.75, 0.5], ["P", 0.3503, 0.3503, 0.0], ["P", 0.6497, 0.6497, 0.0]]}, "run_times": ["r²SCAN relaxation of the crystal, with a search for lower electronic states, in our DFT code (5 atoms): 884 s on 32 vCPUs (Intel Xeon).", "r²SCAN Fermi sheets at 295 K, with their orbits in a magnetic field, in our DFT code (5 atoms): 130 s on 16 vCPUs (AMD EPYC 9755).", "r²SCAN Fermi sheets at 0 K, with their orbits in a magnetic field, in our DFT code, 2 runs (5 atoms): 17 to 41 s each on 16 vCPUs (AMD EPYC).", "PBEsol Fermi sheets at 295 K, with their orbits in a magnetic field, in our DFT code (5 atoms): 49 s on 16 vCPUs (Intel Xeon).", "LAK Fermi sheets at 295 K, with their orbits in a magnetic field, in our DFT code (5 atoms): 188 s on 16 vCPUs (Intel Xeon).", "HSE06 Fermi sheets at 295 K, with their orbits in a magnetic field, in our DFT code (5 atoms): 47 s on 16 vCPUs (AMD EPYC).", "r²SCAN with spin–orbit coupling Fermi sheets at 295 K, with their orbits in a magnetic field, in our DFT code (5 atoms): 94 s on 16 vCPUs (Intel Xeon)."]}